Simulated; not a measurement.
{"formula": "Zn2Si2SbAs3", "space_group": "C2", "property": "point defect", "of": {"defect": "Al on Si's site"}, "method": {"name": "r²SCAN supercell at one k-point, searched from several starting structures in PBEsol, corrected for its size, and set against HSE06's band edges", "program": "VASP 6.6.1, with our DFT code for the band edges and the permittivity, and pydefect 0.10.1 for the correction", "known_error": "Twenty-four acceptors' levels were 0.26 eV from measured ones on average, and mostly too deep; formation energies were 0.5 eV off for Schottky and Frenkel pairs, nearly all in halides, and a like calculation of neutral oxygen vacancies was 0.8 eV off."}, "notes": ["Charges from +1 to −1 were calculated, in a supercell of 48 atoms whose images lie 10.6 Å apart. There, at one mean-value k-point, away from Γ, VASP relaxed eight defect structures with PBEsol, and then, with r²SCAN, the best at each charge that the defect held. A relaxation stops, often at its first step in the second functional, once it is predicted to gain under 4 meV more in the first or 8 meV in the second, and that gain is counted. One that runs out of steps may have up to 50 meV left. The size correction (after Kumagai and Oba) uses a static permittivity of 13.1 to 13.9 by axis.", "Only the nearest neighbours are listed, so longer bonds may be left out."], "caution": "Some of these results are doubtful; see the notes after them.", "values": {"host_band_gap_eV": 1.38, "stable_charges": [0, -1], "transition_levels": [{"charges": "0/-1", "above_valence_band_eV": 0.02, "below_conduction_band_eV": 1.36, "kind": "shallow acceptor"}], "formation_energy_with_fermi_level_at_valence_band_top_eV": {"0": 0.6, "-1": 0.62}, "formation_energy_with_fermi_level_in_mid_gap_eV": -0.07, "growth_for_these_energies": {"favours_the_defect": "most", "chemical_potentials_from_elements_at_0_K_eV": {"Al": -0.69, "Si": 0.0}, "in_equilibrium_with": ["the phases into which the crystal would decompose, in its place", "elemental Si", "elemental Zn", "solid ZnSiAs₂ from the Materials Project", "solid AlAs from the Materials Project"]}}, "structure": {"cell": {"a": 12.498, "b": 5.71, "c": 5.738, "beta": 116.67}, "sites": [["Zn", "4c", 0.1306, 0, 0.8673], ["Si", "4c", 0.1291, 0.5255, 0.3906], ["Sb", "2a", 0, 0.2702, 0], ["As", "2b", 0, 0.755, 0.5], ["As", "4c", 0.2499, 0.2658, 0.7359]], "relaxed_in": "r²SCAN", "starting_structure": "a calculated one, made by putting other elements into a structure from the Materials Project or the Crystallography Open Database and relaxing it with the learned potential PET-OMat"}, "ground_state": {"method": "r²SCAN", "program": "our DFT code", "energy_above_hull_meV_per_atom": 32, "magnetic_order": "none"}, "notes_on_the_results": {"notes": ["Aligned by the mean electrostatic potential, HSE06's valence-band top lies 0.21 eV below r²SCAN's, and its conduction-band bottom 0.15 eV above r²SCAN's, whose gap is 1.02 eV with the supercell's settings. These values leave out spin–orbit coupling, which narrows the ground state's gap by 0.09 eV. Unless it is said below, a deep level stays put while those edges move, so its depth changes by that edge's shift.", "The level (0/−1) is shallow: no deeper state of its hole was found by a search that began in PBEsol, and a hydrogen-like model with a calculated band mass of 0.3 free-electron masses binds it by roughly 0.022 eV.", "At a charge of −1, it has 3 As at 2.44 Å and 1 Sb at 2.60 Å, where Si had 3 As at 2.38 Å and 1 Sb at 2.55 Å.", "These energies put the crystal 32 meV per atom above its competing phases of other formulas, so it is taken as level with them, which narrows the chemical potentials' range or fixes them.", "With the Fermi level less than 0.76 eV below the conduction-band bottom its energy is below zero, so it would form until it had pushed the Fermi level back.", "The remaining notes are on the crystal's structure and ground state.", "Without spin–orbit coupling, a narrow gap in r²SCAN of a compound of Sb, Te, Hg or Tl can be too wide as well as too narrow."]}, "run_times": {"this_property": ["Our DFT code, r²SCAN single point (8 atoms, 48 k-points): 6 s on 4 vCPUs (AMD EPYC 9R45).", "Our DFT code, HSE06 single point with band energies (8 atoms, 75 k-points, bands at 2 k-points): 1.7 min on 16 vCPUs (AMD EPYC).", "Our DFT code, r²SCAN single point with band energies (8 atoms, 5×5×5 k-mesh, bands at 4 k-points): 13 s on 4 vCPUs (Intel Xeon 6975P-C).", "Our DFT code, r²SCAN DFPT Γ-point phonons, permittivity and Born charges with their ground state (8 atoms, 128 k-points, 432-point k-mesh for the density and further k-points of its own for the field's response): 4.8 min on 16 vCPUs (AMD EPYC).", "pydefect, finite-size charge corrections, 7 runs: 2 to 3 s each on 4 vCPUs (AMD EPYC), summing to 15 s.", "Its runs, timed or not, include those on the perfect crystal, and any on an element, but not those behind its hull of competing phases."]}}